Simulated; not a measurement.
{"formula": "CdZnO2", "space_group": "Pna2_1", "property": "Raman spectrum", "method": {"name": "harmonic modes at Γ, from force constants, Born charges and Raman tensors by perturbation theory in r²SCAN, with Placzek's formula for a powder's areas at 532 nm and 300 K, off resonance", "program": "The DFT code, with our own scripts for the modes, their symmetries and their areas", "known_error": "In our tests on 40 insulators, half of 110 measured Raman lines were met within 1.4%, and nine in ten within 7%."}, "notes": ["Strongest means of largest area. Widths aren't calculated, and a narrow line may stand taller.", "Only a few kinds of bond are examined in naming a mode's motion, so it may also stretch others.", "Polar modes are given at their transverse frequencies, with only the Raman area that is scattered within about 15 cm⁻¹ of those. Their longitudinal and oblique waves scatter at other frequencies, and are left out of the lines, the total and the shares.", "The remaining notes are on the crystal's structure and ground state.", "The gap of an oxide of Zn, Cd, In or tetravalent Sn in r²SCAN is often half the real one."], "caution": "Some of these results are doubtful; see the notes after them.", "structure": {"cell": {"a": 5.896, "b": 6.891, "c": 5.452}, "sites": [["Cd", "4a", 0.0898, 0.1229, 0], ["Zn", "4a", 0.0765, 0.6266, 0.0028], ["O", "4a", 0.0614, 0.6076, 0.3634], ["O", "4a", 0.1004, 0.1423, 0.4069]], "relaxed_in": "r²SCAN", "starting_structure": "a calculated one from the Alexandria database"}, "values": {"lines_allowed_by_symmetry": 45, "strongest_line_cm-1": null, "strongest_line_percent_of_area": null, "strongest_line_efficiency_1e-9_per_cm_per_sr": null, "total_efficiency_1e-9_per_cm_per_sr": null, "lines": [{"frequency_cm-1": 61, "symmetry": "B1", "area_percent_of_strongest": null, "kinetic_energy_and_motion": "Cd 65%, Zn 24%"}, {"frequency_cm-1": 64, "symmetry": "A1", "area_percent_of_strongest": null, "kinetic_energy_and_motion": "Cd 82%"}, {"frequency_cm-1": 65, "symmetry": "A2", "area_percent_of_strongest": null, "kinetic_energy_and_motion": "Cd 66%, Zn 22%"}, {"frequency_cm-1": 83, "symmetry": "A2", "area_percent_of_strongest": null, "kinetic_energy_and_motion": "Cd 91%"}, {"frequency_cm-1": 88, "symmetry": "A1", "area_percent_of_strongest": null, "kinetic_energy_and_motion": "Cd 72%, Zn 19%"}, {"frequency_cm-1": 92, "symmetry": "B1", "area_percent_of_strongest": null, "kinetic_energy_and_motion": "Cd 68%, Zn 24%"}, {"frequency_cm-1": 93, "symmetry": "B2", "area_percent_of_strongest": null, "kinetic_energy_and_motion": "Cd 67%, Zn 25%"}, {"frequency_cm-1": 107, "symmetry": "A2", "area_percent_of_strongest": null, "kinetic_energy_and_motion": "Zn 47%, Cd 43%"}, {"frequency_cm-1": 114, "symmetry": "B2", "area_percent_of_strongest": null, "kinetic_energy_and_motion": "Cd 92%"}, {"frequency_cm-1": 115, "symmetry": "A1", "area_percent_of_strongest": null, "kinetic_energy_and_motion": "Zn 74%, Cd 16%"}, {"frequency_cm-1": 129, "symmetry": "A2", "area_percent_of_strongest": null, "kinetic_energy_and_motion": "Zn 53%, Cd 39%"}, {"frequency_cm-1": 134, "symmetry": "B1", "area_percent_of_strongest": null, "kinetic_energy_and_motion": "Zn 55%, Cd 38%"}, {"frequency_cm-1": 138, "symmetry": "A1", "area_percent_of_strongest": null, "kinetic_energy_and_motion": "Zn 61%, Cd 31%"}, {"frequency_cm-1": 147, "symmetry": "B2", "area_percent_of_strongest": null, "kinetic_energy_and_motion": "Zn 66%, Cd 27%"}, {"frequency_cm-1": 184, "symmetry": "B1", "area_percent_of_strongest": null, "kinetic_energy_and_motion": "Zn 60%, Cd 33%"}, {"frequency_cm-1": 189, "symmetry": "A2", "area_percent_of_strongest": null, "kinetic_energy_and_motion": "Zn 62%, Cd 32%"}, {"frequency_cm-1": 208, "symmetry": "A2", "area_percent_of_strongest": null, "kinetic_energy_and_motion": "Zn 84%"}, {"frequency_cm-1": 210, "symmetry": "A1", "area_percent_of_strongest": null, "kinetic_energy_and_motion": "Zn 72%, Cd 26%"}, {"frequency_cm-1": 211, "symmetry": "B2", "area_percent_of_strongest": null, "kinetic_energy_and_motion": "Zn 72%, Cd 25%"}, {"frequency_cm-1": 222, "symmetry": "B2", "area_percent_of_strongest": null, "kinetic_energy_and_motion": "Zn 75%, Cd 23%"}, {"frequency_cm-1": 225, "symmetry": "B1", "area_percent_of_strongest": null, "kinetic_energy_and_motion": "Zn 72%, Cd 24%"}, {"frequency_cm-1": 333, "symmetry": "A1", "area_percent_of_strongest": null, "kinetic_energy_and_motion": "O 85%"}, {"frequency_cm-1": 352, "symmetry": "A2", "area_percent_of_strongest": null, "kinetic_energy_and_motion": "O 92%"}, {"frequency_cm-1": 361, "symmetry": "B1", "area_percent_of_strongest": null, "kinetic_energy_and_motion": "O 85%"}, {"frequency_cm-1": 371, "symmetry": "B2", "area_percent_of_strongest": null, "kinetic_energy_and_motion": "O 85%"}, {"frequency_cm-1": 376, "symmetry": "B1", "area_percent_of_strongest": null, "kinetic_energy_and_motion": "O 91%"}, {"frequency_cm-1": 379, "symmetry": "A1", "area_percent_of_strongest": null, "kinetic_energy_and_motion": "O 90%"}, {"frequency_cm-1": 398, "symmetry": "A2", "area_percent_of_strongest": null, "kinetic_energy_and_motion": "O 88%; stretches Zn–O"}, {"frequency_cm-1": 400, "symmetry": "B1", "area_percent_of_strongest": null, "kinetic_energy_and_motion": "O 89%; stretches Zn–O"}, {"frequency_cm-1": 404, "symmetry": "B2", "area_percent_of_strongest": null, "kinetic_energy_and_motion": "O 94%"}, {"frequency_cm-1": 410, "symmetry": "A1", "area_percent_of_strongest": null, "kinetic_energy_and_motion": "O 89%"}, {"frequency_cm-1": 422, "symmetry": "B2", "area_percent_of_strongest": null, "kinetic_energy_and_motion": "O 90%; stretches Zn–O"}, {"frequency_cm-1": 424, "symmetry": "A2", "area_percent_of_strongest": null, "kinetic_energy_and_motion": "O 92%"}, {"frequency_cm-1": 452, "symmetry": "A1", "area_percent_of_strongest": null, "kinetic_energy_and_motion": "O 91%; stretches Zn–O"}, {"frequency_cm-1": 457, "symmetry": "A2", "area_percent_of_strongest": null, "kinetic_energy_and_motion": "O 91%; stretches Zn–O"}, {"frequency_cm-1": 463, "symmetry": "B2", "area_percent_of_strongest": null, "kinetic_energy_and_motion": "O 96%"}, {"frequency_cm-1": 471, "symmetry": "B1", "area_percent_of_strongest": null, "kinetic_energy_and_motion": "O 92%; stretches Zn–O"}, {"frequency_cm-1": 473, "symmetry": "A1", "area_percent_of_strongest": null, "kinetic_energy_and_motion": "O 96%; stretches Zn–O"}, {"frequency_cm-1": 489, "symmetry": "B2", "area_percent_of_strongest": null, "kinetic_energy_and_motion": "O 95%; stretches Zn–O"}, {"frequency_cm-1": 491, "symmetry": "B1", "area_percent_of_strongest": null, "kinetic_energy_and_motion": "O 95%; stretches Zn–O"}, {"frequency_cm-1": 497, "symmetry": "A1", "area_percent_of_strongest": null, "kinetic_energy_and_motion": "O 93%; stretches Zn–O"}, {"frequency_cm-1": 498, "symmetry": "A2", "area_percent_of_strongest": null, "kinetic_energy_and_motion": "O 94%; stretches Zn–O"}, {"frequency_cm-1": 525, "symmetry": "A2", "area_percent_of_strongest": null, "kinetic_energy_and_motion": "O 96%; stretches Zn–O"}, {"frequency_cm-1": 536, "symmetry": "B1", "area_percent_of_strongest": null, "kinetic_energy_and_motion": "O 96%; stretches Zn–O"}, {"frequency_cm-1": 536, "symmetry": "B2", "area_percent_of_strongest": null, "kinetic_energy_and_motion": "O 100%; stretches Zn–O"}], "optical_modes_by_where_symmetry_allows_them": {"Raman": "12A2", "Raman and infrared": "11A1 + 11B1 + 11B2"}, "mean_electronic_permittivity": 5.83}, "ground_state": {"method": "r²SCAN", "program": "dft", "energy_above_hull_meV_per_atom": 41, "magnetic_order": "none"}, "notes_on_the_results": {"notes": ["In r²SCAN the least direct gap is only 0.48 eV, under our limit of 0.7 eV, below which a response of third order depends strongly on the gap, and may not be converged. So the lines' areas are unsettled, and nothing that rests on them counts as a value.", "By the unsettled areas, the line of largest area, at 473 cm⁻¹ and of symmetry A1, has an efficiency of 1625 × 10⁻⁹ per cm and steradian, and 34% of the area of all the transverse lines. Together, they have 4819 × 10⁻⁹ per cm and steradian.", "In the vibration at 473 cm⁻¹, with the largest move of an atom taken as 0.1 Å, the first-order changes of length include −0.01 to +0.10 Å for Zn–O (1.96 to 1.98 Å long) and −0.06 to −0.02 Å for Cd–O (2.19 to 2.22 Å long, and changing most at 2.20).", "For the three strongest lines by the unsettled areas, the sites with at least 15% of the kinetic energy are: O2 (72%) and O1 (25%) in the A1 line at 473 cm⁻¹; O2 (66%) and O1 (25%) in the A1 line at 452 cm⁻¹; O1 (88%) in the A1 line at 497 cm⁻¹. An element's sites are numbered in the structure's order.", "With a least direct gap of only 0.48 eV in r²SCAN, the Raman strengths are rough, and in our test a gap of 1.2 eV gave ZnO the wrong strongest line. They grow fast as a gap narrows, so any error in the gap shows in them, and a laser of 2.33 eV that is near the real gap, or above it, gives other strengths, by resonance.", "A separate calculation of its harmonic spectrum, by frozen waves, found no imaginary mode at its own wavevectors.", "The remaining notes are on the crystal's structure and ground state.", "Learned potentials relaxed some other structures of this formula and put them higher, and DFT didn't calculate them, so one may still be lower."]}, "run_times": {"this_property": ["r²SCAN DFPT Γ-point phonons, permittivity and Born charges with their ground state (16 atoms, 160 k-points, further k-points of its own for the field's response): 6.5 min on 16 vCPUs (AMD EPYC).", "r²SCAN DFPT Raman tensors and χ⁽²⁾ with their ground state (16 atoms, 80 k-points, 720-point k-mesh for the density and further k-points of its own for the field's response): 16 min on 16 vCPUs (Intel Xeon).", "Together these used 6.0 vCPU-hours."]}}